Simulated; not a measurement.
{"formula": "RhBr3", "space_group": "C2/m", "property": "Seebeck coefficient against doping and temperature", "of": {"carriers": "electrons"}, "method": {"name": "Boltzmann equation at a constant relaxation time, on HSE06's bands with spin–orbit coupling, as our own script fitted them to its levels and r²SCAN's", "program": "The DFT code and BoltzTraP2 26.3.1", "known_error": "In our only tests with gaps over 1 eV in r²SCAN, on three oxides and TiCoSb, whose gaps reach 2.2 eV, it fell short of all 14 measured coefficients, typically by a third."}, "notes": ["BoltzTraP2 interpolated the bands from 246 k-points that symmetry leaves distinct, and misses further points near the edges by about 2 meV.", "Each mass is that of one parabolic band with as many electrons and the same conductivity or Seebeck coefficient.", "The values without an axis are for grains of all orientations side by side. In so low a symmetry the axes are the conductivity's principal ones, which are found anew at each doping and temperature.", "While one sign of carrier conducts, the coefficient depends on how the relaxation time changes with energy, and not on its length. The second set of values has scattering in proportion to the density of states, which in doped crystals missed measurements by more, nearly always falling short, and sometimes had the wrong sign.", "Doping only moves the Fermi level in the static crystal's bands, which is crude at 10²¹ per cm³. Phonon drag and polarons are left out, and whether the crystal can be so doped or so heated isn't calculated.", "The remaining notes are on the crystal's structure and ground state.", "In our tests on compounds of Rh, Ir, Pd, Pt or Au with oxygen or a halogen, the gap in r²SCAN+rVV10 was typically 30 to 50% narrower than HSE06's, which may itself be too wide."], "caution": "Some of these results are doubtful; see the notes after them.", "values": {"net_doping_per_cm3": [1e+18, 1e+19, 1e+20, 1e+21], "seebeck_coefficient_microvolt_per_K": {"300 K": [-616, -419, -234, -118], "600 K": [-756, -558, -363, -187], "900 K": [-814, -616, -419, -227]}, "seebeck_coefficient_with_scattering_by_density_of_states_microvolt_per_K": {"300 K": [-532, -334, -145, 2], "600 K": [-648, -450, -254, -81], "900 K": [-722, -524, -327, -142]}, "seebeck_coefficient_by_axis_microvolt_per_K": {"best conducting": {"300 K": [-613, -416, -229, -103], "600 K": [-743, -545, -350, -174], "900 K": [-804, -606, -409, -219]}, "second": {"300 K": [-607, -409, -221, -170], "600 K": [-798, -599, -404, -217], "900 K": [-834, -636, -438, -241]}, "third": {"300 K": [-639, -444, -269, -101], "600 K": [-746, -548, -353, -182], "900 K": [-814, -616, -419, -231]}}, "conductivity_over_relaxation_time_1e18_per_ohm_m_s": {"300 K": [0.02, 0.2, 1.9, 13], "600 K": [0.012, 0.12, 1.2, 10], "900 K": [0.0086, 0.086, 0.85, 7.8]}, "conductivity_over_relaxation_time_by_axis_1e18_per_ohm_m_s": {"best conducting": {"300 K": [0.037, 0.37, 3.5, 23], "600 K": [0.021, 0.21, 2.0, 16], "900 K": [0.014, 0.14, 1.4, 12]}, "second": {"300 K": [0.014, 0.14, 1.3, 9.0], "600 K": [0.0083, 0.083, 0.82, 7.9], "900 K": [0.0068, 0.068, 0.67, 6.5]}, "third": {"300 K": [0.0099, 0.098, 0.93, 7.8], "600 K": [0.0075, 0.075, 0.73, 5.8], "900 K": [0.0052, 0.052, 0.51, 4.6]}}, "fermi_level_above_the_conduction_band_bottom_eV": {"300 K": [-0.12, -0.06, 0.01, 0.1], "600 K": [-0.32, -0.2, -0.08, 0.05], "900 K": [-0.55, -0.38, -0.19, -0.01]}, "conductivity_mass_in_electron_masses": {"300 K": [1.4, 1.4, 1.5, 2.1], "600 K": [2.3, 2.3, 2.4, 2.8], "900 K": [3.3, 3.3, 3.3, 3.6]}, "seebeck_mass_in_electron_masses": {"300 K": [2.6, 2.6, 2.8, 4.4], "600 K": [3.8, 3.8, 3.9, 4.3], "900 K": [4.0, 4.0, 4.0, 4.0]}, "highest_power_factor_over_relaxation_time_1e10_W_per_m_K2_s": {"300 K": 18, "600 K": 35, "900 K": 40}, "doping_at_that_power_factor_per_cm3": {"300 K": 1e+21, "600 K": 1e+21, "900 K": 1e+21}, "seebeck_coefficient_at_that_power_factor_microvolt_per_K": {"300 K": -118, "600 K": -187, "900 K": -227}, "gap_of_these_bands_eV": 2.49}, "structure": {"cell": {"a": 6.297, "b": 10.908, "c": 6.337, "beta": 108.15}, "sites": [["Rh", "4g", 0, 0.1666, 0], ["Br", "4i", 0.2235, 0, 0.2348], ["Br", "8j", 0.2472, 0.3254, 0.2325]], "relaxed_in": "r²SCAN+rVV10", "starting_structure": "a calculated one from the Materials Project"}, "ground_state": {"method": "r²SCAN+rVV10", "program": "dft", "energy_above_hull_meV_per_atom": 0, "magnetic_order": "none"}, "notes_on_the_results": {"notes": ["The bands are r²SCAN's, corrected by a fit to HSE06's own levels at 66 k-points. Near the edges the fit misses a point that is left out of it by about 11 meV, on average.", "The bands have a gap of 2.49 eV, against a gap of 1.42 eV in r²SCAN with spin–orbit coupling.", "Within 0.3 eV of their bottom, the conduction bands have minima at a point near k = (0.17, 1, 0.35) (2 valleys), at the zone-boundary point k = (0, 1, 0) (one valley, 0.12 eV higher), at a point near k = (0.21, 0.65, 0.28) (4 valleys, 0.14 eV higher), at a point near k = (0.14, 0, 0.12) (2 valleys, 0.26 eV higher) and further off at other points. Here k is in the reciprocal axes of the conventional cell. Near the valence band's top the fit misses one of HSE06's own levels by 26 meV. Valleys with a barrier of under 15 meV between them count as one.", "The highest power factor is sought among the dopings of 10¹⁷ to 10²¹ per cm³ that give the coefficient the carriers' own sign, and leave the Fermi level within 0.5 eV of the gap. At 300, 600 and 900 K it is still rising at one of those limits."]}, "run_times": {"this_property": ["r²SCAN single point, 2 runs (8 atoms): 6 s (45 k-points) and 14 s (192 k-points) on 4 vCPUs (AMD EPYC).", "r²SCAN single point with band energies, 3 runs (8 atoms, 45 k-points): from 7 s (bands at 17 k-points) to 16 s (bands at 119 k-points) on 4 vCPUs (AMD EPYC), summing to 32 s.", "r²SCAN+SOC single point with band energies, 6 runs (8 atoms, 45 k-points): from 8 s (bands at 10 k-points) to 23 s (bands at 97 k-points) on 16 vCPUs (AMD EPYC), summing to 79 s.", "Gaussian-process model of a hybrid's correction to the bands, 4 runs: 2 to 3 s each on 4 vCPUs (AMD EPYC), summing to 9 s.", "HSE06+SOC single point with band energies, 3 runs (8 atoms, 3×3×3 k-mesh, light settings): from 56 s (bands at 17 k-points) to 62 s (bands at 22 k-points) on 16 vCPUs (AMD EPYC), summing to 2.9 min.", "BoltzTraP2, band interpolation and Boltzmann transport (8 atoms, 11 bands, 246 irreducible k-points): 9 s on 4 vCPUs (AMD EPYC).", "BoltzTraP2, band interpolation and search for valleys (8 atoms, 11 bands, 246 irreducible k-points): 4 s on 4 vCPUs (AMD EPYC).", "Together these used 73 vCPU-minutes."]}}